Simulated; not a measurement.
{"formula": "DySe2", "space_group": "P4/nmm", "property": "Seebeck coefficient against doping and temperature", "of": {"carriers": "holes"}, "method": {"name": "Boltzmann equation at a constant relaxation time, on HSE06's bands without spin–orbit coupling, as our own script fitted them to its levels and r²SCAN's", "program": "Our DFT code and BoltzTraP2 26.3.1", "known_error": "In our tests on five undoped semimetals at 300 K, it had the wrong sign in two, and missed the measured coefficients by 8 to 79 μV/K, while it gave another, Fe₂VAl, a false gap of about 1 eV. In later tests with our DFT code on ScAs and WSi₂, whose bands overlap by over 1 eV, it had the right signs, and missed their small coefficients by up to 7 μV/K. Our only test on a doped crystal whose bands overlap by over 0.1 eV in r²SCAN was Cu₃SbSe₄, which is really a semiconductor, and there it missed measured coefficients by up to 370 μV/K. Those tests were with spin–orbit coupling."}, "notes": ["Each mass is that of one parabolic band with as many holes and the same conductivity or Seebeck coefficient. Those are of the holes alone, and count the undoped crystal's own among them. The Seebeck mass is null where no such band was found.", "While one sign of carrier conducts, the coefficient depends on how the relaxation time changes with energy, and not on its length. The second set of values has scattering in proportion to the density of states, which in doped crystals missed measurements by more, nearly always falling short, and sometimes had the wrong sign. Among undoped semimetals it had the measured sign in CoSi, NbP, NbAs, TaAs and ScAs, but on r²SCAN's bands not in Fe₂VAl.", "Doping only moves the Fermi level in the static crystal's bands, which is crude at 10²¹ per cm³. Phonon drag and polarons are left out, and whether the crystal can be so doped or so heated isn't calculated.", "The remaining notes are on the crystal's structure and ground state.", "A real form can lie above another if it is made at high pressure or temperature. DFT can also misrank two forms, as r²SCAN puts rutile above anatase, and hcp Co above bcc.", "Dy is calculated as trivalent, with its 4f electrons held in the core, so their moment and levels are left out. Its PAW file is pslibrary's, regenerated with an added f projector that was set by agreement with VASP."], "caution": "Some of these results are doubtful; see the notes after them.", "values": {"seebeck_coefficient_microvolt_per_K": null}, "structure": {"origin_choice": 2, "cell": {"a": 4.06, "c": 8.275}, "sites": [["Dy", "2c", 0.25, 0.25, 0.2731], ["Se", "2a", 0.75, 0.25, 0], ["Se", "2c", 0.25, 0.25, 0.6306]], "relaxed_in": "r²SCAN", "starting_structure": "a calculated one from the Materials Project"}, "ground_state": {"method": "r²SCAN", "program": "our DFT code", "energy_above_hull_meV_per_atom": 34, "magnetic_order_without_4f_moments": "none"}, "notes_on_the_results": {"notes": ["The fit to HSE06's levels misses by more than our check allows. The interpolation misses further points by about 25 meV, which is more than our check allows. So the figures are only a guide, and aren't counted as this crystal's values.", "The bands are r²SCAN's, corrected by a fit to HSE06's own levels at 97 k-points. Near the edges the fit misses a point that is left out of it by about 84 meV, on average.", "The bands have an overlap of 5.41 eV, against an overlap of 4.74 eV in r²SCAN. A narrow gap or an overlap can change much with the method, and these results with it. The 4f electrons of Dy are held in the core. That leaves out their moments, which would scatter the carriers, and their levels, which may lie in the gap and trap them.", "Within 0.3 eV of their top, the valence bands have maxima at a point near k = (0.5, 0.5, 0.4) (2 valleys) and at a point near k = (0.5, 0.5, 0.08) (2 valleys). Here k is in the reciprocal axes of the conventional cell. Valleys with a barrier of under 15 meV between them count as one.", "These bands leave out spin–orbit coupling, which our DFT code can't give with the PAW files that we made to hold 4f in the core. It would change the coefficient wherever it splits or moves a band's edge. In VASP's r²SCAN, the bands have an overlap of 4.72 eV with it, and an overlap of 4.75 eV without.", "BoltzTraP2 interpolated the bands from 740 k-points that symmetry leaves distinct, and misses further points in and around the overlap by about 25 meV.", "If the real crystal has a gap, even HSE06 may leave it too narrow or closed, since the structure was relaxed without one, which can move the bonds that set it.", "The undoped crystal's own electrons and holes change the coefficient by 10 μV/K or more up to 10²⁰ per cm³ at 300 K, up to 10²¹ at 600 K and up to 10²¹ at 900 K, and the second set's often at heavier doping and lower temperature too. Those values, of which some even have their sign reversed, hang on the overlap, and on giving electrons and holes the same relaxation time.", "The undoped values hang on the overlap, and the coefficient above all on the assumption that electrons and holes have the same relaxation time. At 900 K the two sets disagree even in its sign, so the bands alone don't settle it.", "The values without an axis are for grains of all orientations side by side. It can conduct under 5% as well along c as it does at best, so the coefficient there is of little use, and a few carriers of the other sign can set it.", "The highest power factor is sought among the dopings of 10¹⁷ to 10²¹ per cm³ that give the coefficient the carriers' own sign, and leave the Fermi level within 0.5 eV of the overlap. At 600 and 900 K there is no such doping. At 300 K its coefficient is under 100 μV/K in size, so the carriers' own conduction of heat would leave a poor thermoelectric.", "The remaining notes are on the crystal's structure and ground state.", "Another structure of this formula, one built by analogy with a form of PmSe₂, in space group P2_1/c, lies 18 meV per atom below the crystal."]}, "run_times": {"this_property": ["Our DFT code, r²SCAN single point with band energies, 6 runs (6 atoms, 384 k-points): from 7 s (bands at 12 k-points) to 14 s (bands at 251 k-points) on 4 vCPUs (AMD EPYC), summing to 62 s.", "Our DFT code, r²SCAN single point with band energies (6 atoms, 384 k-points, bands at 258 k-points): 7 s on 16 vCPUs (AMD EPYC).", "Gaussian-process model of a hybrid's correction to the bands, 5 runs: 1 s each on 4 vCPUs (Intel Xeon), summing to 5 s.", "Our DFT code, HSE06 single point with band energies, 4 runs (6 atoms, 75 k-points, light settings): from 1.8 min (bands at 17 k-points) to 2.6 min (bands at 28 k-points) on 16 vCPUs, summing to 8.4 min.", "BoltzTraP2, band interpolation and Boltzmann transport (6 atoms, 18 bands, 740 irreducible k-points): 28 s on 4 vCPUs (Intel Xeon).", "BoltzTraP2, band interpolation and search for valleys (6 atoms, 18 bands, 740 irreducible k-points): 16 s on 4 vCPUs (Intel Xeon).", "Together these used 2.4 vCPU-hours."]}}